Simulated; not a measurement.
{"material": "amorphous Sb₅₀Ga₁₂Te₃₈", "nominal_atomic_percent": {"Ga": 12.0, "Sb": 50.0, "Te": 38.0}, "how_its_cells_were_made": "A learned potential (a NEP) cooled 6 melts of about 100 atoms (starting temperature 1200 K) at 0.7 K/ps, under 0.3 GPa, and another, PET-MAD, annealed them. VASP, in r²SCAN+rVV10 without spin, then relaxed each glass's atoms and volume at 0 K. The melts were cooled under a load, which was chosen to bring six trial glasses near their measured densities. So fast a quench leaves more disorder than a real glass has, and the composition may really crystallise or unmix.", "cells": 6, "density": {"method": "The volume that VASP's r²SCAN+rVV10 gave after the learned potential's quench.", "known_error": "It was about 4% under the measured density in 32 chalcogenide glasses and films.", "g_per_cm3": 5.88}, "thermal_conductivity": {"method": "Calculated by the harmonic theory of Allen and Feldman, in r²SCAN+rVV10 without spin, by our plane-wave PAW DFT code. That relaxed each cell's atoms again at its volume, to 0.003 eV/Å, and found its force constants by perturbation theory, at 420 eV and Γ. They were interpolated to 4×4×4 wavevectors. The long-ranged forces of the Born charges are left out in every cell, where the filled and empty levels at that k-point, which may be a defect's, lie within 0.5 eV, and the levels there are smeared by 0.05 eV. A mode's diffusivity sums its couplings to the others by the heat flux, and we gave that sum's delta function a Gaussian's standard deviation of 0.29 to 0.3 meV, which is four spacings of the lower half of the modes. The modes have Bose–Einstein statistics, and the structure is frozen at every temperature. Anharmonicity, the long free paths of sound waves, any electrons' heat and a film's interfaces are left out.", "known_error": "It usually reads low, and it failed its check on changes. For about 35 chalcogenide glasses and films at room temperature, it gave a median of about 0.75 of the measured value, and 0.6 to 1.15 for eight in ten. Most bulk selenides read about 0.7, as did Ge₂Sb₂Te₅, the best-measured film, while one laboratory's films and two Te-rich glasses mostly read high. It followed the changes among bulk Ge–Ga–Se glasses, but among like tellurides it did worse than assuming none. Other temperatures are unchecked, and many such glasses soften or crystallise below 600 K.", "numerical_tests": "In tests on about ten chalcogenide cells, another k-point moved the value at 300 K by up to 4%, and the recommended 500 eV by about 1% at most. Leaving out the Born charges' forces lowered it by 2 to 6%. VASP's force constants, with our own sum, gave 7% more in one cell. Twice the atoms moved GeSe₂'s by −1 ± 3%.", "cautions": ["Some of these results are doubtful; see the notes after them."], "at_300_k_w_per_m_k": 0.152, "its_standard_error_over_the_cells": 0.002, "by_cell_at_300_k_w_per_m_k": {"1": 0.153, "2": 0.152, "3": 0.155, "4": 0.16, "5": 0.151, "6": 0.142}, "thermal_diffusivity_at_300_k_mm2_per_s": 0.125, "by_temperature_w_per_m_k": {"100 K": 0.143, "150 K": 0.149, "200 K": 0.151, "250 K": 0.152, "300 K": 0.152, "400 K": 0.153, "500 K": 0.153, "600 K": 0.153}, "notes_on_the_results": {"cautions": ["In cell 5, some interpolated modes away from Γ are imaginary, and are left out."]}}, "minimum_thermal_conductivity": {"method": "Cahill and Pohl's formula, for comparison, with the speeds of sound from Voigt's averages of VASP's r²SCAN+rVV10 elastic constants. For those a learned potential proposed how the ions follow a strain.", "known_error": "It reads high. For about 35 chalcogenides, the value at 300 K was a median 1.3 times the measured one, and 1.1 to 2.1 for eight in ten. Such cells' Young's moduli average about 14% under the measured ones, so the speeds are probably a little low.", "longitudinal_and_transverse_speeds_km_per_s": [2.48, 1.38], "at_300_k_w_per_m_k": 0.28, "at_high_temperature_w_per_m_k": 0.28}, "thermodynamics": {"method": "Our harmonic sums over the same r²SCAN+rVV10 modes of our DFT code, at constant volume.", "known_error": "They weren't checked against measurements. They leave out anharmonicity, expansion, the glass transition and the configurational entropy.", "heat_capacity_j_per_g_k": {"100 K": 0.173, "150 K": 0.192, "200 K": 0.2, "250 K": 0.204, "300 K": 0.207, "400 K": 0.209, "500 K": 0.21, "600 K": 0.21}, "vibrational_entropy_at_300_k_j_per_k_and_mole_of_atoms": 47.7, "zero_point_energy_mev_per_atom": 19.0}, "vibrations": {"method": "Our sums over the same harmonic r²SCAN+rVV10 modes and Allen–Feldman diffusivities of our DFT code, with the cells pooled. A participation ratio is 1 where all atoms share a mode's energy equally.", "known_error": "They weren't checked against measurements. In four cells of various glasses, VASP's wavenumbers agreed within about 5 cm⁻¹ (root mean square). So small a cell describes the lowest band poorly, and overstates a localised mode's participation ratio.", "columns": ["per cent of the modes", "their mean diffusivity in mm²/s", "per cent of the conductivity at 300 K", "their mean participation ratio at Γ"], "by_wavenumber_per_cm": {"0 to 20": [2.6, 0.569, 12.3, 0.37], "20 to 40": [11.1, 0.296, 26.9, 0.49], "40 to 60": [15.9, 0.205, 26.5, 0.51], "60 to 80": [14.8, 0.148, 17.7, 0.47], "80 to 100": [8.6, 0.09, 6.2, 0.3], "100 to 120": [6.8, 0.047, 2.5, 0.18], "120 to 140": [9.2, 0.039, 2.9, 0.2], "140 to 160": [13.9, 0.032, 3.5, 0.22], "160 to 180": [8.4, 0.018, 1.2, 0.13], "180 to 200": [3.5, 0.008, 0.2, 0.06], "200 to 220": [3.8, 0.005, 0.1, 0.05], "220 to 240": [1.3, 0.002, 0.0, 0.03], "240 to 260": [0.1, 0.0, 0.0, 0.02]}}, "run_times": ["r²SCAN+rVV10 relaxation, perturbation theory and Allen–Feldman sums in our DFT code, 6 runs (100 atoms): 3,697 to 4,929 s each on 16 vCPUs (AMD EPYC)."]}